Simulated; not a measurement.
{"formula": "GdCu4Au", "space_group": "F-43m", "property": "orbital make-up of the electronic states", "method": {"name": "r²SCAN, with Löwdin's projections of the states", "program": "our DFT code", "known_error": "In our tests on 61 crystals, our DFT code and VASP agreed within 0.05 eV on a centre and 1 point on a share nine times in ten, but another choice of orbitals often changes a share by 10 to 60% of itself, and typically moves a centre by 0.1 eV, or by 0.3 for an early metal's d and 0.7 for a metal's p."}, "notes": ["Our DFT code projects the states on free atoms' orbitals, made orthogonal by Löwdin's method, and our own script averages over energy, so counts and shares are approximate.", "The values leave out spin–orbit coupling.", "The remaining notes are on the crystal's structure and ground state.", "r²SCAN can choose the wrong magnetic order in a metal."], "caution": "The crystal's structure or ground state is in some doubt; see the notes after the results.", "values": {"filled_shells": null, "shares_at_the_fermi_level_percent": null}, "structure": {"cell": {"a": 7.096}, "sites": [["Gd", "4a", 0, 0, 0], ["Cu", "16e", 0.6239, 0.6239, 0.6239], ["Au", "4c", 0.25, 0.25, 0.25]], "relaxed_in": "r²SCAN", "starting_structure": "a calculated one from the Materials Project"}, "ground_state": {"method": "r²SCAN", "program": "our DFT code", "energy_above_hull_meV_per_atom": 0, "magnetic_order": "ferromagnetic", "kind_of_order_is_decided_in_this_method": false}, "notes_on_the_results": {"notes": ["A run for this analysis departs from the ground state's: a moment differs by 0.16 μB. So one of the two isn't converged, or they are in different states. For that reason its figures, which follow, don't count as the crystal's values. Filled states per atom, of the shells that this analysis covers, with their centre, and in brackets their mean energies around the 10% and the 90% mark: Gd 5d, 2.7 electrons at −3.02 eV (−5.98 to −0.30); Gd 4f, 7.1 electrons at −5.03 eV (−5.28 to −4.79); Cu 3d, 9.7 electrons at −3.08 eV (−4.39 to −2.12); Au 5d, 9.6 electrons at −4.85 eV (−5.77 to −2.81). Energies are from the Fermi level, and states are counted down to −12 eV, or −17 for Gd 5d. A shell may have gaps between its marks, and a little weight in a distant band can pull either one far out. The d shell of Gd is wide enough to take in part of its neighbours' states, so its count can be too high.", "A run for this analysis departs from the ground state's: a moment differs by 0.16 μB. So one of the two isn't converged, or they are in different states. For that reason its figures, which follow, don't count as the crystal's values. States at the Fermi level, per eV and per atom of each element: Gd 5d 0.833, Gd 4f 0.047, Cu 3d 0.145 and Au 5d 0.043. So the states there are 28% Gd 5d, 2% Gd 4f, 20% Cu 3d, 1% Au 5d and 49% in other orbitals. The d shell of Gd is wide enough to take in part of its neighbours' states, so its share can be too high. All the states, of both spins, per eV and atom: 0.488 at the Fermi level. Below it they average 0.492 over 0.3 eV and 0.317 over 1.5 eV, and above it 0.446 and 0.228. Within 1.5 eV of the Fermi level, and averaged over about 0.1 eV, that density is highest (0.50) at −0.25 eV, and stays above half of that from −0.78 to +0.68 eV. It is lowest (0.007) at +1.30 eV.", "The remaining notes are on the crystal's structure and ground state.", "The magnetic order is undecided, since the lowest states are too close to rank with confidence.", "A further run with spin–orbit coupling ended with markedly other moments than the ground state's, which may or may not be the coupling's doing."]}, "run_times": {"this_property": ["Our DFT code, r²SCAN single point with density of states (6 atoms, 9×9×9 k-mesh, 16×16×16 k-mesh for the density of states, spin-polarised): 2.1 min on 4 vCPUs (AMD EPYC).", "Our DFT code, r²SCAN single point with density of states, 3 runs (6 atoms, 16×16×16 k-mesh for the density of states, spin-polarised): from 56 s (9×9×9 k-mesh) to 3.6 min (13×13×13 k-mesh) on 16 vCPUs, summing to 5.8 min.", "Together these used 1.7 vCPU-hours."]}}